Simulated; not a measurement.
{"formula": "Sr5(PO4)3Cl", "space_group": "P6_3/m", "property": "relaxed structure and formation energy", "method": {"name": "r²SCAN", "program": "dft", "known_error": "On oxides and halides in our tests, it missed measured formation enthalpies by 0.07 eV per atom and volumes by 1% on average. Its competing phases and elements may have used any of our builds. Put on one zero, their energies agreed within 0.13 meV per atom in nine of ten, but about one magnetic run in fifty ended in another state."}, "notes": ["The hull is built from a list of measured and predicted phases of these elements, in the same method. Most of those were relaxed by a learned potential and then loosely by DFT, which in a few left the potential's cell as it was.", "A label such as Sr1 counts that element's sites, in the structure's order.", "Our list of phases has no other structure of this formula, so none was compared.", "The gap in r²SCAN is typically 20 to 30% too narrow, by our tests."], "structure": {"cell": {"a": 9.898, "c": 7.191}, "sites": [["Sr", "4f", "1/3", "2/3", 0.0012], ["Sr", "6h", 0.008, 0.2572, 0.25], ["P", "6h", 0.4073, 0.3721, 0.25], ["O", "6h", 0.1435, 0.6622, 0.25], ["O", "6h", 0.533, 0.1209, 0.25], ["O", "12i", 0.0894, 0.3561, 0.5763], ["Cl", "2b", 0, 0, 0]], "relaxed_in": "r²SCAN", "before_relaxation": {"source": "a measured one from the Crystallography Open Database", "space_group": "P6_3/m", "cell": {"a": 9.859, "c": 7.206}, "sites": [["Sr", "4f", "1/3", "2/3", 0.0009], ["Sr", "6h", 0.0104, 0.2592, 0.25], ["P", "6h", 0.4052, 0.372, 0.25], ["O", "6h", 0.1456, 0.6635, 0.25], ["O", "6h", 0.5179, 0.104, 0.25], ["O", "12i", 0.0879, 0.3549, 0.5768], ["Cl", "2b", 0, 0, 0]]}}, "values": {"formation_energy_eV_per_atom": -3.167, "energy_above_hull_meV_per_atom": 0, "cohesive_energy_eV_per_atom": 5.76, "band_gap_eV": 5.94, "gap_is_direct": false, "least_direct_gap_eV": 6.02, "density_g_per_cm3": 4.13, "volume_Å3_per_atom": 14.53, "magnetic_order": "none", "dimensions_of_bonding": 3, "is_polar": false, "nearest_neighbours_Å": {"P–O": 1.54, "Sr–O": 2.44, "Sr–Cl": 3.09}, "neighbours": {"Sr1": "9 O (6 at 2.58 and 3 at 2.86 Å)", "Sr2": "6 O at 2.44 to 2.89 Å and 2 Cl at 3.09 Å", "P": "4 O (3 at 1.54 and 1 at 1.55 Å)", "O1, O2 and O3": "1 P at 1.54 to 1.55 Å and 3 Sr at 2.44 to 2.89 Å", "Cl": "6 Sr at 3.09 Å"}, "shortest_distances_of_other_pairs_Å": {"Sr–P": 3.27, "Sr–Sr": 3.58}, "lowest_mixture_of_other_formulas": [{"formula": "Sr3(PO4)2", "space_group": "R-3m", "share_of_atoms": 0.619, "formation_energy_eV_per_atom": -3.162, "structure_is_from": "the Materials Project"}, {"formula": "Sr2(PO4)Cl", "space_group": "Pbcm", "share_of_atoms": 0.381, "formation_energy_eV_per_atom": -3.132, "structure_is_by_analogy": true}], "energy_above_that_mixture_meV_per_atom": -16}, "measured": ["Measured at an unlisted temperature: a = 9.859 Å and c = 7.206 Å (Sudarsanan and Young, Acta Crystallographica B, 1974; COD 2022993). The relaxed volume is 0.6% larger. In the measured cell, the relaxed fractional coordinates put every atom within 0.16 Å of its measured place.", "Measured: volume 14.44 Å³/atom (diffraction)."], "notes_on_the_results": {"notes": ["DFT reaches this structure both by itself and after a learned potential has taken the relaxation's first steps. No distortion of lower symmetry was looked for, except any that an order of spins or orbitals brings, so the crystal may be unstable against one.", "Through its 9 O, Sr1 shares faces with 2 Sr, edges with 6 Sr and 3 P, and corners with 3 P. Through its 6 O and 2 Cl, Sr2 shares edges with 10 Sr and 1 P, and corners with 2 Sr and 4 P. Through its 4 O, P shares edges with 3 Sr, and corners with 6 Sr.", "The formation energy is relative to fcc Sr (ferromagnetic in r²SCAN, unlike the real metal; the moments lower that metal by about 8 meV per Sr atom), black P (measured enthalpies usually start from red P or else from white P, which lies higher), O₂ molecules and Cl₂ molecules.", "The relaxed crystal is itself among the listed phases, one from the Materials Project, and the Materials Project or the COD lists a sample in its space group.", "No moments survive from a start with parallel spins.", "The band gap is indirect, from M to Γ. The least direct gap lies at Γ."]}, "run_times": {"relaxation_and_ground_state": ["The learned potential PET-MAD, first guess at the structure, which DFT may not use (42 atoms): 17 s on 4 vCPUs (AMD EPYC).", "r²SCAN single point, 2 runs (42 atoms, 36 k-points, spin-polarised): 17 to 18 s each on 16 vCPUs (AMD EPYC).", "r²SCAN relaxation, 2 runs (42 atoms): 11 s (12 k-points, 6 steps) and 12 s (36 k-points, 4 steps) on 16 vCPUs (AMD EPYC).", "r²SCAN single point (42 atoms, 96 k-points): 14 s on 16 vCPUs (AMD EPYC).", "r²SCAN single point with band energies, 2 runs (42 atoms, 36 k-points): 19 s (bands at 24 k-points) and 28 s (bands at 48 k-points) on 16 vCPUs (AMD EPYC).", "Together these used 33 vCPU-minutes."]}}